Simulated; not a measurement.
{"reaction": "GaH2(NEt2) → GaH(NEt2) + H", "what": "Loss of H from (diethylamido)dihydridogallium as a radical, in the gas", "ligands": {"NEt2": "diethylamido"}, "about": "Each species is calculated as one uncharged molecule in vacuum, in its lowest form found, whatever its form in a real solid, liquid or vapour. Molecules are chosen to fill series, and some have never been made.", "series": ["Loss of H from MH2(NEt2) as a radical, in the gas", "Loss of X from Ga(NEt2)X2 as a radical, in the gas", "Loss of H from GaH2Z as a radical, in the gas"], "method": {"program": "The DFT code, in Gaussian basis sets, with all electrons and scalar relativity (X2C).", "structures": "Shapes, conformers and spins were searched with the learned potential OrbMol-v2. The lowest few of each spin were then relaxed in PBE0-D3(BJ), which also gave the harmonic vibrations. That used x2c-TZVPPall on C and H, and the energies' basis on other atoms.", "energies": "Single points on those structures, each with a search for lower electronic states, in x2c-TZVPPall (quadruple zeta from K on) with added diffuse functions, and with no counterpoise correction. Open shells are unrestricted, and so is a singlet where that lowers it. Each species has the spin that is lowest in ωB97M-V, which is the main method. ωB97M(2) is a double hybrid.", "CCSD(T)": "On restricted Hartree–Fock orbitals, in x2c-TZVPPall, plus MP2's change on going to x2c-QZVPPall with added diffuse functions. Hf to Hg instead have cc-pwCVTZ-PP and cc-pwCVQZ-PP, with core potentials. The valence is correlated, with any shells just under it, and the rest is frozen. It isn't extrapolated to a complete basis.", "thermal_terms": "An ideal gas at 1 bar, of rigid rotors with PBE0-D3(BJ)'s unscaled harmonic vibrations. The entropy of modes under about 100 cm⁻¹ is damped by Grimme's formula. Only one conformer counts, so entropies and free energies of floppy molecules are rough. All the methods share these terms, and the spin–orbit shift.", "charges_and_bond_orders": "Intrinsic charges and spin populations come from the DFT code's own form of intrinsic atomic orbitals, and bond orders are Wiberg–Mayer indices in similar orbitals.", "spin_orbit_coupling": "Only degenerate radicals' first-order lowering is counted, from their PBE0 orbitals, or for a free atom from the DFT code's built-in PBE atom."}, "check_against_measurements": "This reaction counts as unchecked, as the check had too few cases like it. On 36 measured main-group bond enthalpies (nearly all to H, halogens or alkyls, and none of them to Ga or In), ωB97M-V is off by a mean of 10 kJ/mol (3.1%), and passes the marks that were set beforehand.", "check_of_the_search": "Of 139 random reactions that were searched again, with 2.5 times the effort and other random starts, 0 of 263 species and 2 of 32 saddles came out over 4 kJ/mol lower. The largest fall in a barrier was 41 kJ/mol (13%). The reaction enthalpies moved by a mean of 0.1 kJ/mol (0.04%). That leaves out 1 whose repeat hadn't ended.", "products_less_reactants": {"enthalpy_at_298_K_kJ_per_mol": {"ωB97M-V": 342.7, "PBE0-D3(BJ)": 327.8, "r²SCAN-D4": 330.0, "ωB97M(2)": 344.2, "CCSD(T)": 347.0}, "agreement": "The 5 values agree on its sign. They span 19 kJ/mol, or 6% of ωB97M-V's.", "its_parts_kJ_per_mol": {"ωB97M-V electronic energy": 359.5, "spin–orbit shift": 0.0, "PBE0-D3(BJ) zero-point energy": -22.4, "heating to 298 K": 5.5}, "PBE0-D3(BJ)_entropy_at_298_K_J_per_mol_K": 122, "ωB97M-V_Gibbs_energy_at_1_bar_kJ_per_mol": {"298 K": 306, "500 K": 281, "700 K": 255}, "D3(BJ)_dispersion's_part_of_PBE0's_value_kJ_per_mol": 0.6}, "the_broken_bond_in_PBE0-D3(BJ)": {"ligand": "H", "distances_Å": {"Ga–H": 1.547}, "bond_order": 0.94, "relaxed_force_constant_N_per_m": 232, "ligand's_intrinsic_charge_e": -0.15, "ligand's_Bader_charge_e": -0.39, "electronic_energy_to_part_the_unrelaxed_fragments_kJ_per_mol": 346, "their_relaxation_afterwards_kJ_per_mol": {"the rest": -2, "the ligand": 0}}, "ceilings_on_the_rate": {"method": "A rough ceiling, as no path was searched: the equilibrium constant, times the rate at which the two products would rejoin if every collision of hard spheres 5 Å across did so, and at most kT/h. A barrier to rejoining, a change of spin or the need to line up makes the real rate lower, perhaps by powers of ten. It's the forward rate alone, in the high-pressure limit, so a small molecule at a reactor's pressure can be far slower, and a surface far faster. The rates aren't checked against measurements, and an error of 10 kJ/mol changes one 8-fold at 300 °C. The methods share their entropies, whose error can be tenfold too, and isn't in the spread.", "200 °C": {"log10_of_the_rate_per_s": {"ωB97M-V": -20.8, "PBE0-D3(BJ)": -19.2, "r²SCAN-D4": -19.4, "ωB97M(2)": -21.0, "CCSD(T)": -21.3}, "spread_across_methods_in_powers_of_ten": 2.1, "in_ωB97M-V": {"set_by": "the products' parting", "ΔH_kJ_per_mol": 345, "log10_of_the_prefactor_of_exp(−ΔH/RT)_per_s": 17.2}}, "300 °C": {"log10_of_the_rate_per_s": {"ωB97M-V": -14.2, "PBE0-D3(BJ)": -12.9, "r²SCAN-D4": -13.1, "ωB97M(2)": -14.4, "CCSD(T)": -14.6}, "spread_across_methods_in_powers_of_ten": 1.7, "in_ωB97M-V": {"set_by": "the products' parting", "ΔH_kJ_per_mol": 345, "log10_of_the_prefactor_of_exp(−ΔH/RT)_per_s": 17.2}}, "400 °C": {"log10_of_the_rate_per_s": {"ωB97M-V": -9.6, "PBE0-D3(BJ)": -8.4, "r²SCAN-D4": -8.6, "ωB97M(2)": -9.7, "CCSD(T)": -9.9}, "spread_across_methods_in_powers_of_ten": 1.5, "in_ωB97M-V": {"set_by": "the products' parting", "ΔH_kJ_per_mol": 346, "log10_of_the_prefactor_of_exp(−ΔH/RT)_per_s": 17.3}}}, "species": [{"species": "GaH2(NEt2)", "name": "(diethylamido)dihydridogallium", "formula": "C4H12GaN", "spin": "singlet", "starts_relaxed": {"by the learned potential": 32, "by DFT, until clearly higher": 3}, "in_PBE0-D3(BJ)": {"bonds_to_the_centre": [{"ligand": "H", "count": 2, "distances_Å": {"Ga–H": 1.547}, "bond_order": 0.94, "relaxed_force_constant_N_per_m": 232, "ligand's_intrinsic_charge_e": -0.15}, {"ligand": "NEt2", "count": 1, "distances_Å": {"Ga–N": 1.811}, "bond_order": 1.09, "relaxed_force_constant_N_per_m": 374, "ligand's_intrinsic_charge_e": -0.25}], "angles_degrees": {"H–Ga–H": [128], "H–Ga–N": [116]}, "centre's_charge_e": {"intrinsic": 0.56, "Bader": 1.28}, "dipole_moment_D": 0.86, "highest_filled_level_eV": -6.33, "orbital_gap_eV": 5.45, "zero_point_energy_kJ_per_mol": 401.1, "entropy_at_298_K_J_per_mol_K": 388, "strongest_harmonic_infrared_bands_[cm⁻¹,km/mol]": [[727, 150], [1228, 95], [2004, 292], [3005, 92], [3125, 124]], "atoms_Å": "Ga 0.000 0.000 0.000; H 0.036 -0.299 -1.518; H 1.100 0.658 0.866; C -3.886 -0.220 0.133; C -2.635 -1.086 0.175; N -1.515 -0.481 0.868; C -1.679 -0.283 2.294; C -1.761 -1.572 3.099; H -4.281 -0.025 1.132; H -3.671 0.741 -0.339; H -4.672 -0.717 -0.439; H -2.885 -2.056 0.624; H -2.320 -1.302 -0.849; H -0.830 0.305 2.652; H -2.571 0.323 2.498; H -0.868 -2.180 2.939; H -2.631 -2.171 2.824; H -1.840 -1.350 4.165"}}, {"species": "GaH(NEt2)", "name": "(diethylamido)hydridogallium", "formula": "C4H11GaN", "spin": "doublet", "⟨S²⟩_in_ωB97M-V": 0.753, "starts_relaxed": {"by the learned potential": 32, "by DFT, until clearly higher": 3}, "in_PBE0-D3(BJ)": {"bonds_to_the_centre": [{"ligand": "H", "count": 1, "distances_Å": {"Ga–H": 1.587}, "bond_order": 0.93, "relaxed_force_constant_N_per_m": 183, "ligand's_intrinsic_charge_e": -0.14}, {"ligand": "NEt2", "count": 1, "distances_Å": {"Ga–N": 1.833}, "bond_order": 1.09, "relaxed_force_constant_N_per_m": 329, "ligand's_intrinsic_charge_e": -0.23}], "angles_degrees": {"H–Ga–N": [113]}, "centre's_charge_e": {"intrinsic": 0.37, "Bader": 0.87}, "centre's_intrinsic_spin_population": 0.82, "dipole_moment_D": 1.11, "highest_filled_level_eV": -5.45, "orbital_gap_eV": 3.21, "zero_point_energy_kJ_per_mol": 378.7, "entropy_at_298_K_J_per_mol_K": 395, "strongest_harmonic_infrared_bands_[cm⁻¹,km/mol]": [[579, 46], [1187, 64], [1774, 217], [2974, 144], [3125, 94]], "atoms_Å": "Ga 0.000 0.000 0.000; H -0.602 0.654 1.315; C 1.152 -0.517 -2.868; C 0.415 0.801 -2.786; N -0.075 1.103 -1.463; C -0.680 2.414 -1.340; C -2.022 2.558 -2.043; H 0.501 -1.352 -2.597; H 2.014 -0.530 -2.196; H 1.512 -0.689 -3.884; H -0.410 0.786 -3.511; H 1.086 1.611 -3.112; H 0.017 3.172 -1.728; H -0.813 2.637 -0.277; H -1.937 2.396 -3.119; H -2.426 3.562 -1.891; H -2.739 1.836 -1.647"}}, {"species": "H", "name": "hydrogen atom", "formula": "H", "smiles": "[H]", "spin": "doublet", "⟨S²⟩_in_ωB97M-V": 0.75}], "run_times": ["search over shapes, conformers and spins, with the learned potential OrbMol-v2, 2 runs (17 to 18 atoms): 41 to 82 s each on 4 vCPUs (AMD EPYC, Intel Xeon).", "PBE0-D3(BJ) relaxations and vibrations, in the DFT code, 2 runs (17 to 18 atoms): 231 to 329 s each on 8 vCPUs (AMD EPYC).", "single points in four functionals, with PBE0's charges and bond orders, in the DFT code, 2 runs (17 to 18 atoms): 79 to 97 s each on 8 vCPUs (AMD EPYC).", "PBE0-D3(BJ) relaxations and vibrations, in the DFT code (1 atoms): 4 s on 4 vCPUs (Intel Xeon).", "single points in four functionals, with PBE0's charges and bond orders, in the DFT code (1 atoms): 7 s on 4 vCPUs (Intel Xeon).", "CCSD(T) in a triple-zeta basis, and MP2 in a quadruple-zeta one, in the DFT code, 2 runs (17 to 18 atoms): 182 to 1,048 s each on 16 vCPUs (AMD EPYC).", "CCSD(T) in a triple-zeta basis, and MP2 in a quadruple-zeta one, in the DFT code (1 atoms): 2 s on 4 vCPUs (AMD EPYC).", "PBE0-D3(BJ) single points of the two unrelaxed fragments, in the DFT code (17 atoms): 9 s on 4 vCPUs (AMD EPYC)."]}